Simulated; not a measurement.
{"formula": "Y2Rh5CuSi2", "space_group": "P4/mbm", "property": "plasma frequency and Fermi velocity", "method": {"name": "r²SCAN", "program": "The DFT code and BoltzTraP2 26.3.1", "known_error": "In our tests on 28 metals, its plasma frequencies missed the measured ones by 13% in the median and were mostly too high, most of all in the magnets Fe and FeSn, at 1.7 and 2.6 times the measured."}, "notes": ["BoltzTraP2 interpolated the bands from 468 irreducible k-points. The sums over the Fermi surface are at 300 K, without spin–orbit coupling. The plasma frequency is Drude's, unscreened. All electrons are taken to have one mean free path λ, which isn't calculated. Correlations that make electrons heavier are left out."], "values": {"plasma_frequency_eV": 3.03, "rms_fermi_velocity_1e5_m_per_s": 3.79, "resistivity_times_mean_free_path_1e-16_ohm_m2": 22.4, "lowest_plasma_frequency_eV": 2.5, "highest_plasma_frequency_eV": 3.88, "resistivity_times_mean_free_path_along_best_axis_1e-16_ohm_m2": 14.3, "resistivity_times_mean_free_path_along_worst_axis_1e-16_ohm_m2": 31.3}, "structure": {"cell": {"a": 9.663, "c": 3.385}, "sites": [["Y", "4g", 0.1737, 0.6737, 0], ["Rh", "2c", 0, 0.5, 0.5], ["Rh", "8j", 0.0676, 0.2093, 0.5], ["Cu", "2a", 0, 0, 0], ["Si", "4g", 0.3736, 0.8736, 0]], "relaxed_in": "r²SCAN", "starting_structure": "a calculated one from the Alexandria database"}, "ground_state": {"method": "r²SCAN", "program": "dft", "energy_above_hull_meV_per_atom": 60, "magnetic_order": "none"}, "notes_on_the_results": {"notes": ["The plasma frequency is 2.50 eV in the ab plane and 3.88 along c, with a root mean square of 3.03. On their own k-mesh, these sums have 0.39 states per eV and atom at the Fermi level.", "The resistivity times λ is 31.3 × 10⁻¹⁶ Ω m² in the ab plane and 14.3 along c, with a harmonic mean of 22.4."]}, "run_times": {"this_property": ["r²SCAN single point with band energies, 7 runs (20 atoms, 144 k-points): from 7 s (bands at 36 k-points) to 2.1 min (bands at 320 k-points) on 16 vCPUs, summing to 7.4 min.", "BoltzTraP2, band interpolation and Boltzmann transport, 4 runs (20 atoms, 9 bands): from 3 s (36 irreducible k-points) to 4 s (468 irreducible k-points) on 4 vCPUs (AMD EPYC), summing to 14 s.", "Together these used 2.0 vCPU-hours."]}}